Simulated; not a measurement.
{"formula": "Rb2NpO2Cl4", "space_group": "C2/m", "property": "band gap", "method": {"name": "HSE06, without phonons or spin–orbit coupling", "program": "dft", "known_error": "We have no test on such magnets, and in our tests on four magnetic dioxides of actinides HSE06 missed the measured gap by 0.3 eV on average."}, "notes": ["The least direct gap is taken within one spin.", "HSE06's band edges were sought on its k-mesh, at points where the ground state's bands lie at or near their edges, and where its own levels pointed to a narrower gap. So a place that symmetry doesn't fix is usually taken from those bands, and is only rough.", "Spin–orbit coupling, which is left out, splits a partly filled f shell, and may change this gap markedly.", "Coordinates of k are in the reciprocal axes of the conventional cell.", "The remaining notes are on the crystal's structure and ground state.", "A partly filled 5f shell has several states in r²SCAN, and a calculation can end in one that is up to 0.1 eV per atom above the lowest, with another gap and another ranking of the magnetic orders.", "The ground state's moments on neptunium are the spins alone, without the orbital moments that spin–orbit coupling brings. The real moments on neptunium, and their order, may be quite different, or they may vanish.", "r²SCAN puts the filled 5f levels of neptunium too high and the empty ones too low, so the real gap may be much wider than r²SCAN's, as it was by 1.5 to 2 eV in our tests of three dioxides.", "r²SCAN+rVV10 can choose the wrong magnetic order, or give one to a crystal that really has none."], "caution": "The crystal's structure or ground state is in some doubt; see the notes after the results.", "structure": {"cell": {"a": 11.31, "b": 7.43, "c": 5.553, "beta": 100.54}, "sites": [["Rb", "4i", 0.3349, 0, 0.683], ["Np", "2a", 0, 0, 0], ["O", "4i", 0.1227, 0, 0.2462], ["Cl", "8j", 0.1054, 0.2587, 0.7886]], "relaxed_in": "r²SCAN+rVV10", "starting_structure": "a calculated one, made by putting other elements into a structure from the Materials Project or the Crystallography Open Database and relaxing it with the learned potential PET-OMat"}, "values": {"band_gap_eV": 3.31, "gap_type": "indirect", "valence_top_at": "zone-boundary point k = (1, 0, 0)", "conduction_bottom_at": "zone-boundary point k = (0.5, 0.5, 0)", "least_direct_gap_eV": 3.37, "least_direct_gap_at": "near k = (0, 0.67, 0)", "band_gap_with_spin_orbit_eV": null, "sizes_of_the_largest_moments_within_atomic_spheres_μB": {"Np": 0.81}}, "ground_state": {"method": "r²SCAN+rVV10", "program": "dft", "energy_above_hull_meV_per_atom": 0, "band_gap_eV": 1.29, "band_gap_with_spin_orbit_eV": 0.95, "magnetic_order": "ferromagnetic", "kind_of_order_is_decided_in_this_method": false}, "notes_on_the_results": {"notes": ["Both edges belong to the majority spin.", "HSE06 with spin–orbit coupling isn't set up here for magnets. The change that the coupling makes in r²SCAN+rVV10 would leave a gap of 2.97 eV, but what it does to this partly filled shell there needn't hold in HSE06.", "The remaining notes are on the crystal's structure and ground state.", "The magnetic order is undecided, since the lowest states are too close to rank with confidence.", "The gap depends on the order: in r²SCAN+rVV10 and on the same k-points, another state, with opposed spins and no net moment, has a gap that is 0.08 eV wider."]}, "run_times": {"this_property": ["HSE06 single point with band energies, 2 runs (9 atoms, 36 k-points, bands at 9 k-points, spin-polarised): 2.4 to 7.6 min each on 16 vCPUs.", "PBEsol+U single point, 2 runs (9 atoms, 12 k-points, spin-polarised): 9 to 11 s each on 4 vCPUs (Intel Xeon).", "PBEsol+U search for the lowest filling of the orbitals (9 atoms, 12 k-points, spin-polarised, light settings): 40 s on 4 vCPUs (Intel Xeon).", "Together these used 2.7 vCPU-hours."]}}